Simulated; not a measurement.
{"formula": "Ag2CuPdCl6", "space_group": "P1", "property": "relaxed structure and formation energy", "method": {"name": "r²SCAN+U+rVV10 (U = 3 eV on Cu)", "program": "dft", "known_error": "On oxides, oxysalts and halides of mono- and divalent Cu in our tests, each left out of the fit of its elements' energies, it missed measured formation enthalpies by 0.02 eV per atom on average. Its competing phases and elements may have used any of our builds. Put on one zero, their energies agreed within 0.13 meV per atom in nine of ten, but about one magnetic run in fifty ended in another state."}, "notes": ["The hull is built from a list of measured and predicted phases of these elements, in the same method. Most of those were relaxed by a learned potential and then loosely by DFT, which in a few left the potential's cell as it was.", "The energies of the metals with a U, and of O₂, F₂ and Cl₂, each have a shift that is fitted to measured formation enthalpies.", "A label such as Ag1 counts that element's sites, in the structure's order.", "Our list of phases has no other structure of this formula, so none was compared.", "Its gap is called direct or indirect in the zone of the magnetic cell, which is twice as large as the crystal's primitive cell and folds its bands.", "In our tests on five chlorides and bromides, the gap in r²SCAN with a U was up to 1.5 eV too narrow.", "r²SCAN+U+rVV10 can choose the wrong magnetic order, or give one to a crystal that really has none.", "Where Cu is beyond divalent, the gap and the moments can be false: r²SCAN with a U gave both to LaCuO₃, whose films are paramagnetic metals (Wang et al., arXiv:2504.07369, 2025)."], "caution": "Some of these results are doubtful; see the notes after them.", "values": {"formation_energy_eV_per_atom": -0.617, "energy_above_hull_meV_per_atom": 47, "band_gap_eV": 0.5, "gap_is_direct": false, "least_direct_gap_eV": 0.58, "density_g_per_cm3": 4.44, "volume_Å3_per_atom": 22.36, "magnetic_order": "antiferromagnetic", "kind_of_order_is_decided_in_this_method": false, "net_moment_μB_per_formula_unit": 0.0, "dimensions_of_bonding": 3, "is_polar": true, "nearest_neighbours_Å": {"Cu–Cl": 2.23, "Pd–Cl": 2.3, "Ag–Cl": 2.55}, "neighbours": {"Ag1": "6 Cl (5 at 2.55 to 2.90 and 1 at 3.30 Å) and 1 Pd at 2.96 Å [distorted AgCl₆ trigonal prism]", "Ag2": "6 Cl at 2.61 to 2.94 Å [AgCl₆ octahedron, uneven bonds, angles 69 to 105°]", "Cu": "6 Cl (4 at 2.23 to 2.34 and 2 at 2.96 to 3.16 Å) [CuCl₆ octahedron, uneven bonds, angles 82 to 99°]", "Pd": "4 Cl (1 at 2.30, 2 at 2.32 and 1 at 2.33 Å) and 1 Ag at 2.96 Å [PdCl₄ square]", "Cl1 and Cl4": "1 Pd at 2.32 Å, 2 Ag at 2.61 to 2.71 Å and 1 Cu at 2.96 to 3.16 Å", "Cl2 and Cl3": "1 Cu at 2.23 to 2.24 Å and 2 Ag at 2.55 to 2.77 Å", "Cl5": "1 Pd at 2.33 Å, 1 Cu at 2.34 Å (Pd–Cl–Cu 121°) and 2 Ag at 2.90 and 2.94 Å", "Cl6": "1 Pd at 2.30 Å, 1 Cu at 2.34 Å (Pd–Cl–Cu 120°) and 2 Ag at 2.80 and 3.30 Å"}, "shortest_distances_of_other_pairs_Å": {"Ag–Cu": 3.36, "Ag–Ag": 3.91}, "lowest_mixture_of_other_formulas": [{"formula": "AgCl", "space_group": "Fm-3m", "share_of_atoms": 0.4, "formation_energy_eV_per_atom": -0.617, "structure_is_from": "the Materials Project"}, {"formula": "CuCl2", "space_group": "C2/m", "share_of_atoms": 0.3, "formation_energy_eV_per_atom": -0.754, "structure_is_from": "the Materials Project"}, {"formula": "PdCl2", "space_group": "P2_1/c", "share_of_atoms": 0.3, "formation_energy_eV_per_atom": -0.637, "structure_is_from": "the Materials Project"}], "energy_above_that_mixture_meV_per_atom": 47}, "structure": {"cell": {"a": 6.271, "b": 6.413, "c": 6.87, "alpha": 84.75, "beta": 68.36, "gamma": 61.1}, "sites": [["Ag", "1a", 0, 0, 0], ["Ag", "1a", 0.4232, 0.4123, 0.5058], ["Cu", "1a", 0.7971, 0.7305, 0.5386], ["Pd", "1a", 0.2977, 0.2211, 0.0508], ["Cl", "1a", 0.043, 0.389, 0.8472], ["Cl", "1a", 0.1489, 0.755, 0.3207], ["Cl", "1a", 0.4478, 0.6934, 0.7444], ["Cl", "1a", 0.5479, 0.0517, 0.2586], ["Cl", "1a", 0.6877, 0.0545, 0.7559], ["Cl", "1a", 0.9175, 0.3832, 0.3462]], "relaxed_in": "r²SCAN+U+rVV10 (U = 3 eV on Cu)", "before_relaxation": {"source": "a calculated one from the Alexandria database", "space_group": "P1", "cell": {"a": 6.38, "b": 6.863, "c": 7.119, "alpha": 85.01, "beta": 66.62, "gamma": 62.32}, "sites": [["Ag", "1a", 0, 0, 0], ["Ag", "1a", 0.3861, 0.4436, 0.4968], ["Cu", "1a", 0.7648, 0.7508, 0.5258], ["Pd", "1a", 0.2747, 0.2414, 0.0316], ["Cl", "1a", 0.0426, 0.3642, 0.8249], ["Cl", "1a", 0.1159, 0.7775, 0.3152], ["Cl", "1a", 0.4178, 0.7059, 0.7195], ["Cl", "1a", 0.5154, 0.1203, 0.2353], ["Cl", "1a", 0.6621, 0.0501, 0.7434], ["Cl", "1a", 0.8873, 0.4283, 0.32]]}}, "notes_on_the_results": {"notes": ["DFT reaches this structure both by itself and after a learned potential has taken the relaxation's first steps. No distortion of lower symmetry was looked for, except any that an order of spins or orbitals brings, so the crystal may be unstable against one.", "The crystal's relaxation moved far from the starting structure.", "Through its 6 Cl, Ag1 shares edges with 1 Ag, 1 Cu and 2 Pd, and corners with 4 Ag (Ag–Cl–Ag 113 to 159°) and 4 Cu. Through its 6 Cl, Ag2 shares edges with 1 Ag, 3 Cu and 1 Pd, and corners with 4 Ag (Ag–Cl–Ag 113 to 159°) and 2 Pd. Through its 6 Cl, Cu shares edges with 4 Ag, and corners with 4 Ag and 4 Pd. Through its 4 Cl, Pd shares edges with 3 Ag, and corners with 2 Ag and 4 Cu.", "The formation energy is relative to fcc Ag, Cu's fitted energy, fcc Pd (ferromagnetic in r²SCAN+rVV10, unlike the real metal; the moments lower that metal by about 10 meV per Pd atom) and Cl₂'s fitted energy.", "The magnetic order is undecided, since the lowest states are too close to rank with confidence.", "The gap depends on the order: in r²SCAN+U+rVV10 and on the same k-points, another state, with a net moment of 1.0 μB per formula unit, has a gap that is 0.07 eV narrower.", "Occupations of the d shells' natural orbitals, out of 1 for each spin, with U = 3 eV on Cu: Cu, majority 1.00 × 3, 0.99 × 2 and minority 1.00 × 3, 0.99, 0.54.", "The electrons with a U may settle in several states, and this is the lowest that a search found in this cell."]}, "run_times": {"relaxation_and_ground_state": ["The learned potential PET-MAD, first guess at the structure, which DFT may not use (10 atoms): 15 s on 4 vCPUs (Intel Xeon).", "r²SCAN+U+rVV10 single point, 31 runs: from 11 s (10 atoms, 100 k-points, light settings) to 72 s (20 atoms, 90 k-points, spin-polarised, light settings) on 16 vCPUs, summing to 16 min.", "r²SCAN+U+rVV10 search for the lowest filling of the orbitals, 3 runs (spin-polarised, light settings): from 37 s (10 atoms, 18 k-points) to 48 s (20 atoms, 8 k-points) on 4 vCPUs (Intel Xeon), summing to 2.1 min.", "r²SCAN+U+rVV10 relaxation, 4 runs (10 atoms, spin-polarised): from 30 s (48 k-points, 2 steps) to 53 s (100 k-points, 8 steps) on 16 vCPUs (Intel Xeon), summing to 2.5 min.", "r²SCAN+U+rVV10 single point with band energies, 3 runs (20 atoms, 90 k-points, spin-polarised): from 81 s (bands at 67 k-points) to 3.5 min (bands at 215 k-points) on 16 vCPUs (Intel Xeon), summing to 6.4 min.", "Together these used 6.8 vCPU-hours."]}}